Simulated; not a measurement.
{"formula": "YPd3Pt2", "space_group": "R-3m", "property": "relaxed structure and formation energy", "method": {"name": "r²SCAN", "program": "our DFT code", "known_error": "On alloys and other crystals with few anions or none in our tests, it missed measured formation enthalpies by 0.05 eV per atom and volumes by 1.5% on average. Its competing phases and elements may have used any of our builds. Put on one zero, their energies agreed within 0.13 meV per atom in nine of ten, but about one magnetic run in fifty ended in another state."}, "notes": ["A learned potential took the relaxation's first steps, and DFT finished it. No distortion of lower symmetry was looked for, except any that an order of spins or orbitals brings, so the crystal may be unstable against one.", "The values with spin–orbit coupling rest on a further run, with no atom moved. All the others leave it out. In our tests on six compounds, our DFT code and VASP differed by 0.01 eV per atom on average in the coupling's effect on the formation energy.", "The hull is built from a list of measured and predicted phases of these elements, in the same method. Most of those were relaxed by a learned potential and then loosely by DFT, which in a few left the potential's cell as it was.", "In our tests the cohesive energies of 22 transition metals missed by 0.4 eV per atom on average, and a compound carries its elements' errors in proportion.", "The states at the Fermi level are averaged over about 0.1 eV.", "A label such as Pt1 counts that element's sites, in the structure's order.", "The formation energy is relative to hcp Y (ferromagnetic in r²SCAN, unlike the real metal; the moments lower that metal by about 40 meV per Y atom), fcc Pd (ferromagnetic in r²SCAN, unlike the real metal; the moments lower that metal by about 10 meV per Pd atom) and fcc Pt.", "Our list of phases has no other structure of this formula, so none was compared."], "values": {"formation_energy_eV_per_atom": -0.619, "energy_above_hull_meV_per_atom": 57, "cohesive_energy_eV_per_atom": 5.25, "band_gap_eV": 0.0, "states_at_fermi_level_per_eV_per_atom": 0.6, "unenhanced_sommerfeld_coefficient_mJ_per_K2_per_mol_of_atoms": 1.42, "density_g_per_cm3": 13.44, "volume_Å3_per_atom": 16.44, "magnetic_order": "none", "formation_energy_with_spin_orbit_eV_per_atom": -0.608, "band_gap_with_spin_orbit_eV": 0.0, "states_at_fermi_level_with_spin_orbit_per_eV_per_atom": 0.57, "dimensions_of_bonding": 3, "is_polar": false, "nearest_neighbours_Å": {"Pd–Pd": 2.78, "Pt–Pt": 2.83, "Y–Pd": 2.83}, "neighbours": {"Y": "9 Pd (6 at 2.83 and 3 at 2.87 Å) and 3 Pt at 2.93 Å [anticuboctahedron]", "Pd": "6 Pd (2 at 2.78, 2 at 2.88 and 2 at 2.93 Å), 3 Y (2 at 2.83 and 1 at 2.87 Å) and 3 Pt (2 at 2.84 and 1 at 2.86 Å) [anticuboctahedron]", "Pt1": "6 Pt at 2.83 Å and 6 Pd at 2.86 Å [cuboctahedron]", "Pt2": "6 Pt at 2.83 Å, 4 Pd at 2.84 Å and 2 Y at 2.93 Å [cuboctahedron]"}, "shortest_distances_of_other_pairs_Å": {"Y–Y": 3.96}, "lowest_mixture_of_other_formulas": [{"formula": "YPdPt4", "space_group": "F-43m", "share_of_atoms": 0.429, "formation_energy_eV_per_atom": -0.756, "structure_is_from": "OQMD"}, {"formula": "YPd7", "space_group": "Fm-3m", "share_of_atoms": 0.381, "formation_energy_eV_per_atom": -0.448, "structure_is_by_analogy": true}, {"formula": "YPd2Pt", "space_group": "P4/mmm", "share_of_atoms": 0.191, "formation_energy_eV_per_atom": -0.953, "structure_is_by_analogy": true}], "energy_above_that_mixture_meV_per_atom": 57}, "structure": {"cell": {"a": 5.662, "c": 21.319}, "sites": [["Y", "6c", 0, 0, 0.2192], ["Pd", "18h", 0.1636, 0.8364, 0.5574], ["Pt", "3a", 0, 0, 0], ["Pt", "9e", 0.5, 0, 0]], "relaxed_in": "r²SCAN", "before_relaxation": {"source": "a calculated one from the Alexandria database", "space_group": "R-3m", "cell": {"a": 5.726, "c": 21.413}, "sites": [["Y", "6c", 0, 0, 0.2193], ["Pd", "18h", 0.1635, 0.8365, 0.5576], ["Pt", "3a", 0, 0, 0], ["Pt", "9e", 0.5, 0, 0]]}}, "notes_on_the_results": {"notes": ["No lower state came from starting with parallel or opposed spins."]}, "run_times": {"relaxation_and_ground_state": ["The learned potential PET-MAD, first guess at the structure, which DFT may not use (12 atoms): 19 s on 4 vCPUs (AMD EPYC).", "Our DFT code, r²SCAN single point, 8 runs (12 atoms): from 16 s (200 k-points, light settings) to 35 s (500 k-points) on 4 vCPUs (Intel Xeon), summing to 3.4 min.", "Our DFT code, r²SCAN single point, 4 runs (spin-polarised, light settings): from 12 s (12 atoms, 196 k-points) to 72 s (24 atoms, 100 k-points) on 16 vCPUs (Intel Xeon), summing to 2.0 min.", "Our DFT code, r²SCAN relaxation, 2 runs (12 atoms): 12 s (196 k-points, 5 steps) and 21 s (500 k-points, 4 steps) on 16 vCPUs (Intel Xeon).", "Our DFT code, r²SCAN single point with band energies (12 atoms, 245 k-points, bands at 154 k-points): 23 s on 16 vCPUs (Intel Xeon).", "Our DFT code, r²SCAN single point with density of states (12 atoms, 108 k-points, 864-point k-mesh for the density of states): 16 s on 16 vCPUs (Intel Xeon).", "Our DFT code, r²SCAN+SOC single point with density of states (12 atoms, 108 k-points, 864-point k-mesh for the density of states): 50 s on 16 vCPUs (Intel Xeon).", "Together these used 80 vCPU-minutes."]}}